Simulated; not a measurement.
{"formula": "PrCo8P5", "space_group": "Pmmn", "property": "relaxed structure and formation energy", "method": {"name": "r²SCAN", "program": "our DFT code", "known_error": "On magnetic metals in our tests, it missed measured formation enthalpies by 0.08 eV per atom and volumes by 2% on average. Its competing phases and elements may have used any of our builds. Put on one zero, their energies agreed within 0.13 meV per atom in nine of ten, but about one magnetic run in fifty ended in another state."}, "notes": ["A learned potential took the relaxation's first steps, and DFT finished it. No distortion of lower symmetry was looked for, except any that an order of spins or orbitals brings, so the crystal may be unstable against one.", "The hull is built from a list of measured and predicted phases of these elements, in the same method. Most of those were relaxed by a learned potential and then loosely by DFT, which in a few left the potential's cell as it was.", "The states at the Fermi level are averaged over about 0.1 eV.", "A label such as Co1 counts that element's sites, in the structure's order.", "The formation energy is relative to double hcp Pr, ferromagnetic fcc Co (lower in r²SCAN than its usual form) and black P (measured enthalpies usually start from red P or else from white P, which lies higher).", "Our list of phases has no other structure of this formula, so none was compared.", "Pr is calculated as trivalent, with its 4f electrons held in the core, so their moment and levels are left out. Its PAW file is pslibrary's, regenerated with an added f projector that was set by agreement with VASP.", "Holding 4f in the core leaves false steps in formation energy from one lanthanide to the next. The energy above the hull mostly cancels these steps. r²SCAN puts the magnetic metals Cr, Fe and Co too low in energy beside many of their compounds, so one that has been made can seem unstable, most of all where that element is among its competing phases. In our tests, the formation energies of CoSb, Co₂P, Zr₂Co, HfCo₂, FeGe, FeSi and Cr₃Si lay about 0.1 to 0.2 eV per atom above measured ones, but those of Pt's alloys with Cr or Fe (CrPt₃, FePt, FePt₃ and Fe₃Pt) lay about as far below. A frozen 4f shell overstates the lanthanides' contraction.", "r²SCAN can give a metal moments that are too large, or that the real one lacks, and can choose the wrong order."], "caution": "Some of these results are doubtful; see the notes after them.", "structure": {"origin_choice": 2, "cell": {"a": 3.573, "b": 10.36, "c": 9.199}, "sites": [["Pr", "2a", 0.25, 0.25, 0.1767], ["Co", "2a", 0.25, 0.25, 0.845], ["Co", "2b", 0.25, 0.75, 0.5442], ["Co", "4e", 0.25, 0.0056, 0.8899], ["Co", "4e", 0.25, 0.0819, 0.4807], ["Co", "4e", 0.25, 0.6044, 0.3021], ["P", "2a", 0.25, 0.25, 0.6112], ["P", "4e", 0.25, 0.5596, 0.6609], ["P", "4e", 0.25, 0.631, 0.0665]], "relaxed_in": "r²SCAN", "before_relaxation": {"source": "a calculated one from the Materials Project", "space_group": "Pmmn", "origin_choice": 2, "cell": {"a": 3.545, "b": 10.423, "c": 9.242}, "sites": [["Pr", "2a", 0.25, 0.25, 0.1768], ["Co", "2a", 0.25, 0.25, 0.8484], ["Co", "2b", 0.25, 0.75, 0.546], ["Co", "4e", 0.25, 0.004, 0.8896], ["Co", "4e", 0.25, 0.0832, 0.4791], ["Co", "4e", 0.25, 0.6073, 0.3025], ["P", "2a", 0.25, 0.25, 0.6147], ["P", "4e", 0.25, 0.5574, 0.6609], ["P", "4e", 0.25, 0.6305, 0.0675]]}}, "values": {"formation_energy_eV_per_atom": -0.628, "energy_above_hull_meV_per_atom": 15, "band_gap_eV": 0.0, "states_at_fermi_level_per_eV_per_atom": 0.42, "unenhanced_sommerfeld_coefficient_mJ_per_K2_per_mol_of_atoms": 1.0, "density_g_per_cm3": 7.48, "volume_Å3_per_atom": 12.16, "magnetic_order_without_4f_moments": "antiferromagnetic", "kind_of_order_is_decided_in_this_method": false, "net_moment_without_4f_moments_μB_per_formula_unit": 0.0, "dimensions_of_bonding": 3, "is_polar": false, "nearest_neighbours_Å": {"Co–P": 2.12, "Pr–Co": 3.05}, "neighbours": {"Pr": "9 Co at 3.05 to 3.29 Å, 8 P (4 at 3.05 and 4 at 3.12 Å) and 2 Pr at 3.57 Å [distorted PrP₈ cube; 3 more P at 4.00 to 4.08 Å]", "Co1": "5 P (1 at 2.15 and 4 at 2.32 Å), 6 Co (2 at 2.57 and 4 at 2.70 Å) and 1 Pr at 3.05 Å", "Co2": "4 P (2 at 2.25 and 2 at 2.29 Å), 6 Co (4 at 2.51 and 2 at 2.69 Å) and 2 Pr at 3.13 Å [CoP₄ tetrahedron, angles 103 to 123°]", "Co3": "4 P (1 at 2.15, 1 at 2.21 and 2 at 2.25 Å), 5 Co (1 at 2.57, 2 at 2.70 and 2 at 2.71 Å) and 2 Pr at 3.25 Å [CoP₄ tetrahedron, angles 104 to 121°]", "Co4": "4 P (1 at 2.12, 1 at 2.21 and 2 at 2.22 Å), 7 Co at 2.49 to 2.69 Å and 1 Pr at 3.29 Å [CoP₄ tetrahedron, angles 97 to 115°]", "Co5": "5 P (1 at 2.19, 2 at 2.47 and 2 at 2.49 Å) and 8 Co at 2.53 to 2.71 Å", "P1": "9 Co at 2.12 to 2.47 Å", "P2": "7 Co at 2.21 to 2.49 Å and 2 Pr at 3.05 Å", "P3": "6 Co at 2.15 to 2.32 Å, 1 P at 2.46 Å and 2 Pr at 3.12 Å"}, "lowest_mixture_of_other_formulas": [{"formula": "Co2P", "space_group": "Fm-3m", "share_of_atoms": 0.857, "formation_energy_eV_per_atom": -0.455, "structure_is_by_analogy": true}, {"formula": "PrP", "space_group": "Fm-3m", "share_of_atoms": 0.143, "formation_energy_eV_per_atom": -1.764, "structure_is_from": "the Materials Project"}], "energy_above_that_mixture_meV_per_atom": 15}, "notes_on_the_results": {"notes": ["Through its 8 P, Pr shares faces with 2 Pr and 1 Co, edges with 14 Co, and corners with 20 Co. Through its 4 to 5 P, each Co shares a face with 0 to 1 Pr, edges with 1 to 3 Pr and 5 to 11 Co, and corners with 0 to 4 Pr and 11 to 16 Co (Co–P–Co 103 to 149°).", "The Co₂P in the mixture lies 50 meV per atom below a measured form, which is in space group Pnma (COD 9009202).", "The relaxed crystal is itself among the listed phases, one from the Materials Project, and the Materials Project or the COD lists a sample in its space group.", "The magnetic order is undecided, since the lowest states are too close to rank with confidence."]}, "run_times": {"relaxation_and_ground_state": ["The learned potential PET-OMat, first guess at the structure, which DFT may not use (28 atoms): 11 s on 4 vCPUs (AMD EPYC).", "Our DFT code, r²SCAN single point (28 atoms, 32 k-points, spin-polarised): 44 s on 4 vCPUs (AMD EPYC).", "Our DFT code, r²SCAN single point, 68 runs: from 11 s (28 atoms, 144 k-points, light settings) to 2.9 min (56 atoms, 80 k-points, spin-polarised, light settings) on 16 vCPUs (AMD EPYC), summing to 84 min.", "Our DFT code, r²SCAN relaxation, 5 runs (spin-polarised): from 58 s to 2.5 min (both of those: 28 atoms, 108 k-points, 6 steps) on 16 vCPUs (AMD EPYC), summing to 8.8 min.", "Our DFT code, r²SCAN single point, with its SCF unconverged, 3 runs (28 atoms, 144 k-points, spin-polarised, light settings): 4.0 to 8.1 min each on 16 vCPUs (AMD EPYC), summing to 19 min.", "Our DFT code, r²SCAN single point, 4 runs (28 atoms, 144 k-points, spin-polarised, light settings): 4.7 to 6.9 min each on 32 vCPUs (AMD EPYC), summing to 22 min.", "Our DFT code, r²SCAN single point with band energies (56 atoms, 132 k-points, bands at 102 k-points, spin-polarised): 3.3 min on 16 vCPUs (AMD EPYC).", "Together these used 43 vCPU-hours."]}}